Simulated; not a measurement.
{"formula": "ErAgPb", "space_group": "P-62m", "property": "surface energy and work function", "of": {"face": "(1 0 -1 0)", "terminations": ["ErAgPb, with Ag at 1.60 Å beneath it as cut", "Ag, with Pb at 0.56 Å beneath it as cut"]}, "method": {"name": "r²SCAN on a slab", "program": "our DFT code", "known_error": "In our r²SCAN tests, work functions were 0.2 eV too low on average and up to 0.7 (37 faces of 16 crystals), and five elements' mean surface energies within 21% of measurement; compounds' are untested."}, "notes": ["The surface stress is rough: in our test on one face of a metal, it went from 0.8 to 1.9 N/m with the mesh and the thickness.", "The cut breaks 12.0 Er–Ag (3.56 Å), 9.0 Ag–Pb (2.86 to 2.90 Å), 9.0 Er–Pb (3.16 to 3.18 Å), 6.0 Ag–Ag (3.19 Å) and 6.0 Er–Er (3.85 Å) bonds per nm², for the two new faces together.", "The slab's two sides differ, so its energy and stress are their means, and any pair of numbers is in the order of the terminations.", "The slab is bare and stoichiometric. A learned potential (PET-OMat) chose its cut and starting positions, from which r²SCAN relaxed it, with its middle held. A reconstruction may have been missed, and no other thickness was tried.", "The values leave out spin–orbit coupling.", "The remaining notes are on the crystal's structure and ground state.", "A real form can lie above another if it is made at high pressure or temperature. DFT can also misrank two forms, as r²SCAN puts rutile above anatase, and hcp Co above bcc.", "Er is calculated as trivalent, with its 4f electrons held in the core, so their moment and levels are left out. Its PAW file is pslibrary's, regenerated with an added f projector that was set by agreement with VASP.", "The ground state's values with spin–orbit coupling are our DFT code's without it, plus the changes that VASP finds in r²SCAN, since our DFT code can't add it with our PAW files that hold 4f electrons in the core."], "caution": "The crystal's structure or ground state is in some doubt; see the notes after the results.", "structure": {"cell": {"a": 7.456, "c": 4.486}, "sites": [["Er", "3f", 0.4267, 0, 0], ["Ag", "3g", 0.7527, 0, 0.5], ["Pb", "1a", 0, 0, 0], ["Pb", "2d", "1/3", "2/3", 0.5]], "relaxed_in": "r²SCAN", "starting_structure": "a calculated one from the Materials Project", "slab": {"atoms": 18, "thickness_A": 12.9, "surface_cell": {"a": 4.49, "b": 7.46, "gamma": 90.0}}}, "values": {"mean_surface_energy_J_per_m2": 1.1, "work_function_eV": [3.53, 4.13], "mean_tensile_surface_stress_averaged_over_directions_N_per_m": 0.9, "outer_atoms_move_out_from_slab_middle_A": [{"Er": -0.17, "Ag": -0.28, "Pb": 0.31}, {"Ag": -0.17}]}, "ground_state": {"method": "r²SCAN", "program": "our DFT code", "energy_above_hull_meV_per_atom": 23, "magnetic_order_without_4f_moments": "none"}, "notes_on_the_results": {"notes": ["Another cut of this face gives 1.09 J/m², as the mean of its two sides.", "Another cut of this face gives 1.06 J/m².", "The remaining notes are on the crystal's structure and ground state.", "The crystal lies 23 meV per atom above another structure of this formula, one built by analogy with a form of HoAgPb, in space group P6_3mc."]}, "run_times": {"this_property": ["The learned potential PET-OMat, first guess at the structure, which DFT may not use (9 atoms): 10 s on 4 vCPUs (Intel Xeon).", "The learned potential PET-OMat, screening and relaxations of candidate slabs, 3 runs (at most 112 atoms): from 41 s (1 face) to 5.2 min (11 faces) on 16 vCPUs (AMD EPYC), summing to 7.3 min.", "Our DFT code, r²SCAN relaxation in a fixed cell, 6 runs (cell with vacuum): from 24 s (27 atoms, 25 k-points, 4 steps) to 22 min (72 atoms, 15 k-points, 13 steps) on 16 vCPUs (Intel Xeon), summing to 28 min.", "Our DFT code, r²SCAN single point, 8 runs: from 48 s (18 atoms, 616 k-points) to 9.3 min (72 atoms, 28 k-points, cell with vacuum) on 16 vCPUs, summing to 21 min.", "Our DFT code, r²SCAN single point, 3 runs (9 atoms): from 65 s (960 k-points) to 4.6 min (1,127 k-points) on 4 vCPUs (Intel Xeon), summing to 9.7 min.", "Together these used 16 vCPU-hours.", "These runs were for 6 cuts of its faces together."]}}